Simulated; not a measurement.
{"formula": "Ca3Ag4Ga4", "space_group": "Immm", "property": "electric field gradients and quadrupole couplings", "method": {"name": "r²SCAN", "program": "dft", "known_error": "In our tests on 74 crystals, 83 quadrupole couplings of various elements lay typically 10% from the measured ones, and within 25% four times in five, though small ones can be far off."}, "notes": ["The gradients are for atoms at rest. Vzz is the tensor's principal value of largest size. A coupling is the size of eQVzz/h, for the isotope's tabulated quadrupole moment Q (Stone, IAEA, INDC(NDS)-0833, 2021). A site's number counts its element's sites in the structure's order."], "caution": "Some of these results are doubtful; see the notes after them.", "values": {"sites": {"Ca1": {"Vzz_1e21_V_per_m2": -0.58, "asymmetry": 0.66, "isotope": "43Ca", "quadrupole_coupling_size_MHz": 0.571, "highest_NQR_line_MHz": 0.117}, "Ca2": {"Vzz_1e21_V_per_m2": -0.7, "asymmetry": 0.22, "isotope": "43Ca", "quadrupole_coupling_size_MHz": 0.688, "highest_NQR_line_MHz": 0.147}, "Ag1": {"Vzz_1e21_V_per_m2": 4.13, "asymmetry": 0.48}, "Ag2": {"Vzz_1e21_V_per_m2": 13.8, "asymmetry": 0.27}, "Ga1": {"Vzz_1e21_V_per_m2": 10.5, "asymmetry": 0.13, "Vzz_axis": "along a", "isotope": "69Ga", "quadrupole_coupling_size_MHz": 43.3, "highest_NQR_line_MHz": 21.7}, "Ga2": {"Vzz_1e21_V_per_m2": 5.44, "asymmetry": 0.13, "Vzz_axis": "along a", "isotope": "69Ga", "quadrupole_coupling_size_MHz": 22.5, "highest_NQR_line_MHz": 11.3}}}, "structure": {"cell": {"a": 3.804, "b": 4.563, "c": 27.169}, "sites": [["Ca", "2a", 0, 0, 0], ["Ca", "4j", 0.5, 0, 0.3563], ["Ag", "4i", 0, 0, 0.258], ["Ag", "4j", 0.5, 0, 0.0941], ["Ga", "4i", 0, 0, 0.4532], ["Ga", "4j", 0.5, 0, 0.1898]], "relaxed_in": "r²SCAN", "starting_structure": "a calculated one from the Alexandria database"}, "ground_state": {"method": "r²SCAN", "program": "dft", "energy_above_hull_meV_per_atom": 53, "magnetic_order": "none"}, "notes_on_the_results": {"notes": ["By Löwdin's projections, Ga1's p orbital along the axis of Vzz holds 0.72 electrons, and the two across it 0.92 each on average; Ga2's p orbital along the axis of Vzz holds 0.79 electrons, and the two across it 0.94 each on average. These counts move charge from anions to cations, so they compare only between sites with like neighbours, and to about 0.03 electron. In our tests such counts followed large changes of a gradient, but not always those of about 10%.", "At Ca1, Ca2, Ag1 and Ag2, a coarser mesh of k-points may change the gradient by up to a quarter, or by 0.04 × 10²¹ V/m² where it is small.", "The remaining notes are on the crystal's structure and ground state.", "The crystal's relaxation began in space group C2/m with 11 atoms in the primitive cell, and ended within 0.03 Å of the higher symmetry of space group Immm."]}, "run_times": {"this_property": ["r²SCAN single point with electric field gradients, 2 runs (11 atoms): 10 s (392 k-points) and 13 s (784 k-points) on 16 vCPUs (AMD EPYC).", "r²SCAN single point (11 atoms, 392 k-points): 36 s on 16 vCPUs (Intel Xeon).", "Together these used 16 vCPU-minutes."]}}